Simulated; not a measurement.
{"formula": "Hf3CoTe", "space_group": "P2_1/m", "property": "optical response and colour of a metal", "method": {"name": "r²SCAN", "program": "dft", "known_error": "In our tests on 21 metals, its reflectance near 633 nm missed the measured one by 4 percentage points in the median, but by 19 to 28 in copper, TiN and AuAl₂, and in an earlier test by 38 in VN."}, "notes": ["The spectrum is that of independent particles, without local fields or spin–orbit coupling. The free electrons' damping isn't calculated, but taken as 0.1 eV. The transitions between bands are smeared by 0.1 eV, and their lifetimes, which would smooth peaks and dips, are left out.", "A reflectance is a flat surface's at normal incidence, and the colour is that of its mirror reflection in daylight. They and ε are means over polarisations. The film is free-standing and has that mean ε, and the sunlight is AM1.5G. The sphere is far smaller than the wavelength, and a value for a range is a mean over photon energy.", "The lowest plasmon is taken as the first energy at which ε₁ rises through zero with an ε₂ under 2, or under 5 if that zero is sharp. The strongest peak of energy loss can lie far higher. Over 8 eV ε₁ often grazes zero, so the plasmon can be many eV wide, and another zero could have counted. Its energy hasn't been tested against measurement."], "values": {"unscreened_plasma_energy_of_free_electrons_eV": 2.29, "least_unscreened_plasma_energy_over_polarisations_eV": 1.98, "polarisation_of_plasmon_and_onset": "in the direction in which the crystal conducts best", "lowest_plasmon_eV": 18.01, "interband_onset_eV": null, "reflectance_percent": {"450 nm": 49, "550 nm": 50, "633 nm": 50, "650 nm": 50}, "permittivity_at_633_nm": {"ε1": 4.9, "ε2": 20}, "interband_ε2": {"0.5 eV": 53, "0.75 eV": 44, "1 eV": 37, "1.25 eV": 30, "1.5 eV": 25, "2 eV": 20, "3 eV": 14, "5 eV": 11}, "colour_CIELAB": {"L*": 76, "a*": 0, "b*": 1, "C*": 1}, "sunlight_absorbed_by_an_opaque_piece_percent": 46, "daylight_through_a_10_nm_film_percent": 23, "width_of_hyperbolic_range_eV": 0.0, "absorption_of_a_small_sphere_in_water_um2_per_um3": {"400 to 700 nm": 13, "700 to 1350 nm": 4.9}, "mean_interband_ε2_from_800_to_2500_nm": 36}, "structure": {"cell": {"a": 7.52, "b": 3.875, "c": 7.489, "beta": 112.23}, "sites": [["Hf", "2e", 0.0186, 0.25, 0.2102], ["Hf", "2e", 0.3264, 0.25, 0.9249], ["Hf", "2e", 0.6958, 0.25, 0.4081], ["Co", "2e", 0.0863, 0.25, 0.5955], ["Te", "2e", 0.6631, 0.25, 0.7862]], "relaxed_in": "r²SCAN", "starting_structure": "a calculated one from the Alexandria database"}, "ground_state": {"method": "r²SCAN", "program": "dft", "energy_above_hull_meV_per_atom": 110, "magnetic_order": "none"}, "notes_on_the_results": {"notes": ["The free electrons' plasma energy is 2.29 eV (2.5 along b, 2.4 at 11° from c and 2.0 at 11° from a). The plasmon is given for light polarised in the direction in which the crystal conducts best. That polarisation's ε₁ first rises through zero at 0.36 eV, but with an ε₂ of 67 that is too damped to count as a plasmon. The lowest zero that is sharp, or has little loss, is the plasmon at 18.01 eV.", "For light polarised in the direction in which the crystal conducts best, the ε₂ of the transitions between bands is already over 1 at 0.3 eV, the lowest energy that is looked at, so no onset is given. A clear window, in which it stays under 1 just above the plasmon, is looked for only where the plasmon lies under 5 eV.", "At 633 nm, depending on the polarisation, the reflectance runs from 46 to 52%, a contrast of 6 points.", "The absorption of a small sphere of it in water has no strong, clear peak between 0.5 and 5 eV, but rises to 44 μm² per μm³ by 5 eV. The sphere's plasmon needs ε₁ near −3.5 and a small ε₂.", "From 3.75 eV to 5.18 eV, ε₁ is negative for one polarisation and positive for another, and that is the widest of several such stretches. But to count as hyperbolic it has to be larger in size than ε₂ in both, and no such range is 0.05 eV wide. Within that stretch it comes nearest at 4.22 eV, where ε is −2.3 + 13i nearly perpendicular to the bc plane and 2.5 + 14i along b."]}, "run_times": {"this_property": ["r²SCAN single point with independent-particle optics (10 atoms, 288 k-points, 72-point k-mesh for the optics, 211 bands, k·p interpolation between the k-points): 3.4 min on 4 vCPUs (Intel Xeon)."]}}